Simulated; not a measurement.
{"formula": "Ba4Ta2O9", "space_group": "P-3c1", "property": "orbital make-up of the electronic states", "method": {"name": "r²SCAN, with Löwdin's projections of the states", "program": "our DFT code", "known_error": "In our tests on 61 crystals, our DFT code and VASP agreed within 0.05 eV on a centre and 1 point on a share nine times in ten, but another choice of orbitals often changes a share by 10 to 60% of itself, and typically moves a centre by 0.1 eV, or by 0.3 for an early metal's d and 0.7 for a metal's p."}, "notes": ["Our DFT code projects the states on free atoms' orbitals, made orthogonal by Löwdin's method, and our own script averages over energy, so counts and shares are approximate.", "A shell's centre is the mean energy of the middle 80% of its filled states, over all its element's atoms, and its marks are the means around their 10% and 90% points. Its count includes its share of the bonds, so a formally empty shell has one too.", "What a shell has below the lowest energy that is counted, as in the 2s bands of N, O and F, is left out, so its count can be short.", "Energies are from the valence-band top, and states are counted down to −12 eV, or −17 for Ba 5p. A shell may have gaps between its marks, so its centre is a mean and needn't be a level. Weight in a distant band can pull a mark far out, and the centre too.", "The shares of the highest filled and the lowest empty state are means over any states that are degenerate with them. Those within 0.3 eV can differ, since a flatter band nearby can outweigh that state.", "The rest of the states lies in shells that aren't named, such as most elements' outer s, or in no orbital, as between the atoms. At the lowest empty state it is so large that the named shells are a poor description. Most metals' empty p shells aren't projected on, so their neighbours' counts and shares take in part of that weight.", "The empty d shell of Ba is projected on for the shares, and not for the counts.", "The d shell of Ba is wide enough to take in part of the neighbours' states, so its weight in the filled states can be too high.", "These states are calculated without spin–orbit coupling, which would split Ba 5p and Ta 5d.", "The remaining notes are on the crystal's structure and ground state.", "In a wide-gap oxide of Ti, V, Nb, Ta, Mo or W, the gap in r²SCAN is typically 0 to 15% below the measured edge of absorption, by our tests."], "caution": "The crystal's structure or ground state is in some doubt; see the notes after the results.", "structure": {"cell": {"a": 6.198, "c": 15.593}, "sites": [["Ba", "4d", "1/3", "2/3", 0.0323], ["Ba", "4d", "1/3", "2/3", 0.2931], ["Ta", "4c", 0, 0, 0.1512], ["O", "6f", 0.2351, 0, 0.25], ["O", "12g", 0.0426, 0.2967, 0.9038]], "relaxed_in": "r²SCAN", "starting_structure": "a calculated one from the Materials Project"}, "values": {"filled_shells": {"Ba 5p": {"electrons_per_atom": 5.9, "centre_eV": -10.89, "lower_mark_eV": -11.7, "upper_mark_eV": -9.2}, "Ta 5d": {"electrons_per_atom": 2.4, "centre_eV": -3.19, "lower_mark_eV": -3.8, "upper_mark_eV": -2.2}, "O 2p": {"electrons_per_atom": 5.1, "centre_eV": -1.91, "lower_mark_eV": -3.7, "upper_mark_eV": -0.5}}, "shares_within_0.3_eV_of_the_valence_band_top_percent": {"O 2p": 91, "Ba 5d": 4, "the rest": 5}, "shares_within_0.3_eV_of_the_conduction_band_bottom_percent": {"Ba 5d": 61, "Ta 5d": 21, "O 2p": 7, "the rest": 11}, "shares_of_the_highest_filled_state_percent": {"O 2p": 91, "Ba 5d": 3, "the rest": 6}, "shares_of_the_lowest_empty_state_percent": {"Ba 5d": 34, "O 2p": 3, "Ta 5d": 2, "the rest": 61}}, "ground_state": {"method": "r²SCAN", "program": "our DFT code", "energy_above_hull_meV_per_atom": 85, "magnetic_order": "none"}, "notes_on_the_results": {"notes": ["The highest energy at which Ba 5p holds most of the states is −9.86 eV, and the next band begins 5.80 eV above that.", "The remaining notes are on the crystal's structure and ground state.", "The crystal lies 85 meV per atom above another structure of this formula, one from the Materials Project in space group P6_3/m."]}, "run_times": {"this_property": ["Our DFT code, r²SCAN single point with density of states, 2 runs (30 atoms, 75 k-points, 484-point k-mesh for the density of states): 47 to 55 s each on 16 vCPUs (AMD EPYC).", "Of these, the runs added for the analysis of the shells (methods run: r²SCAN) used 13 vCPU-minutes.", "Of these, the runs added for the analysis of the band edges (methods run: r²SCAN) used 15 vCPU-minutes.", "A calculation may also rest on runs that weren't added for it."]}}